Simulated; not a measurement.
{"formula": "BaSr3Ga", "space_group": "C2/m", "property": "relaxed structure and formation energy", "method": {"name": "r²SCAN", "program": "dft", "known_error": "On alloys and other crystals with few anions or none in our tests, it missed measured formation enthalpies by 0.05 eV per atom and volumes by 1.5% on average. Its competing phases and elements may have used any of our builds. Put on one zero, their energies agreed within 0.13 meV per atom in nine of ten, but about one magnetic run in fifty ended in another state."}, "notes": ["A learned potential took the relaxation's first steps, and DFT finished it. No distortion of lower symmetry was looked for, except any that an order of spins or orbitals brings, so the crystal may be unstable against one.", "The hull is built from a list of measured and predicted phases of these elements, in the same method. Most of those were relaxed by a learned potential and then loosely by DFT, which in a few left the potential's cell as it was.", "The states at the Fermi level are averaged over about 0.1 eV.", "A label such as Sr1 counts that element's sites, in the structure's order.", "The formation energy is relative to bcc Ba, fcc Sr (ferromagnetic in r²SCAN, unlike the real metal; the moments lower that metal by about 8 meV per Sr atom) and α-Ga.", "Our list of phases has no other structure of this formula, so none was compared."], "caution": "Some of these results are doubtful; see the notes after them.", "structure": {"cell": {"a": 13.327, "b": 5.455, "c": 13.708, "beta": 112.28}, "sites": [["Ba", "4i", 0.1291, 0, 0.194], ["Sr", "4i", 0.1781, 0, 0.5683], ["Sr", "4i", 0.3571, 0, 0.0368], ["Sr", "4i", 0.4735, 0, 0.3337], ["Ga", "4i", 0.1544, 0, 0.807]], "relaxed_in": "r²SCAN", "before_relaxation": {"source": "a calculated one from the Alexandria database", "space_group": "C2/m", "cell": {"a": 13.479, "b": 5.596, "c": 13.213, "beta": 113}, "sites": [["Ba", "4i", 0.1262, 0, 0.1964], ["Sr", "4i", 0.1747, 0, 0.5696], ["Sr", "4i", 0.355, 0, 0.0296], ["Sr", "4i", 0.4802, 0, 0.3359], ["Ga", "4i", 0.1346, 0, 0.8049]]}}, "values": {"formation_energy_eV_per_atom": -0.164, "energy_above_hull_meV_per_atom": 49, "cohesive_energy_eV_per_atom": 2.22, "band_gap_eV": 0.0, "states_at_fermi_level_per_eV_per_atom": 0.58, "unenhanced_sommerfeld_coefficient_mJ_per_K2_per_mol_of_atoms": 1.37, "density_g_per_cm3": 3.38, "volume_Å3_per_atom": 46.11, "magnetic_order": "antiferromagnetic", "kind_of_order_is_decided_in_this_method": true, "net_moment_μB_per_formula_unit": 0.0, "dimensions_of_bonding": 3, "is_polar": false, "nearest_neighbours_Å": {"Sr–Ga": 3.28, "Ba–Ga": 3.77}, "neighbours": {"Ba": "3 Ga (1 at 3.77 and 2 at 3.97 Å) and 10 Sr at 4.23 to 4.39 Å", "Sr1": "1 Ga at 3.40 Å, 8 Sr at 3.92 to 4.39 Å and 2 Ba at 4.28 Å", "Sr2": "3 Ga (1 at 3.28 and 2 at 3.51 Å), 3 Sr (1 at 3.77 and 2 at 3.80 Å) and 5 Ba (2 at 4.23, 1 at 4.34 and 2 at 4.39 Å) [1 more Sr at 4.29 Å]", "Sr3": "2 Ga at 3.40 Å (107° apart), 7 Sr at 3.77 to 4.34 Å and 3 Ba (1 at 4.25 and 2 at 4.29 Å) [distorted cuboctahedron]", "Ga": "6 Sr (1 at 3.28, 3 at 3.40 and 2 at 3.51 Å) and 3 Ba (1 at 3.77 and 2 at 3.97 Å)"}, "lowest_mixture_of_other_formulas": [{"formula": "Sr8Ga7", "space_group": "P2_13", "share_of_atoms": 0.429, "formation_energy_eV_per_atom": -0.481, "structure_is_from": "the Materials Project"}, {"formula": "BaSr17", "space_group": "C2/m", "share_of_atoms": 0.364, "formation_energy_eV_per_atom": -0.006, "structure_is_by_analogy": true}, {"formula": "Ba13Sr2", "space_group": "P-1", "share_of_atoms": 0.207, "formation_energy_eV_per_atom": -0.022, "structure_is_from": "Alexandria"}], "energy_above_that_mixture_meV_per_atom": 49}, "notes_on_the_results": {"notes": ["DFT often gives a metal weak moments that the real one lacks, so this one's may not be real."]}, "run_times": {"relaxation_and_ground_state": ["The learned potential PET-MAD, first guess at the structure, which DFT may not use (10 atoms): 8 s on 4 vCPUs (Intel Xeon).", "r²SCAN single point, 2 runs (10 atoms): 18 s (100 k-points, light settings) and 30 s (25 k-points, spin-polarised) on 4 vCPUs (AMD EPYC).", "r²SCAN single point, 15 runs (spin-polarised, light settings): from 14 s (10 atoms, 100 k-points) to 2.5 min (40 atoms, 32 k-points) on 16 vCPUs (AMD EPYC), summing to 9.4 min.", "r²SCAN relaxation, 5 runs (spin-polarised): from 36 s (10 atoms, 240 k-points, 2 steps) to 2.4 min (20 atoms, 54 k-points, 7 steps) on 16 vCPUs (AMD EPYC), summing to 6.5 min.", "r²SCAN single point with band energies (20 atoms, 120 k-points, bands at 102 k-points, spin-polarised): 2.1 min on 16 vCPUs (AMD EPYC).", "Together these used 4.9 vCPU-hours."]}}